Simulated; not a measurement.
{"formula": "Cd3BeS4", "space_group": "P-43m", "property": "spin–orbit splittings at the band edges", "method": {"name": "r²SCAN with spin–orbit coupling", "program": "dft", "known_error": "In our tests on 11 semiconductors with no atom heavier than tellurium, r²SCAN's split-off energies were typically 5% under the measured ones (in Carrier and Wei, arXiv:cond-mat/0403409), while its gaps are usually too narrow, and its spin splittings have had only one test against measurement (Sakano et al., arXiv:1205.3005)."}, "notes": ["The bands, and so the gap, were made self-consistent with spin–orbit coupling, with no atom moved.", "The remaining notes are on the crystal's structure and ground state.", "The gap in r²SCAN is typically 20 to 30% too narrow, by our tests."], "values": {"r²SCAN_gap_without_the_coupling_eV": 2.17, "r²SCAN_gap_with_the_coupling_eV": 2.17, "valence_top_at": "M", "conduction_bottom_at": "Γ", "valence_spin_splitting_meV": 0, "valence_spin_splitting_coefficient_α_eV_Å": 0.09, "conduction_spin_splitting_meV": 0, "conduction_spin_splitting_coefficient_α_eV_Å": "under 0.05"}, "structure": {"cell": {"a": 5.616}, "sites": [["Cd", "3c", 0, 0.5, 0.5], ["Be", "1a", 0, 0, 0], ["S", "4e", 0.2216, 0.2216, 0.2216]], "relaxed_in": "r²SCAN", "starting_structure": "a calculated one from the Alexandria database"}, "ground_state": {"method": "r²SCAN", "program": "dft", "energy_above_hull_meV_per_atom": 51, "magnetic_order": "none"}, "notes_on_the_results": {"notes": ["Without the coupling, neither edge is a threefold level that lies clear of the other bands, so no split-off energy is given.", "Spins at the valence edge: the band's two branches lie within 1 meV of each other. Near M they part by 2αk, with a linear coefficient α of 0.09 eV Å across [0 0 1] and next to nothing along it. The spins turn the opposite way to k as k goes round the point, in Dresselhaus's pattern. Their component along any one axis makes up at most 50% of their squared length, with each direction of k weighted by its splitting squared. By the same measure, Rashba's pattern makes up 0%. The points that are equivalent to it, or nearly, have other axes, and over them all the share is 33%.", "Spins at the conduction edge: the band's two branches lie within 1 meV of each other. Near Γ they have no splitting that is linear in k, or one with a coefficient under 0.05 eV Å."]}, "run_times": {"this_property": ["r²SCAN+SOC single point with band energies (8 atoms, 54 k-points, with a search for the band edges over many further k-points): 14 s on 16 vCPUs (AMD EPYC)."]}}